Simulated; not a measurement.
{"formula": "Na2Pd6P", "space_group": "Fm-3m", "property": "optical response and colour of a metal", "method": {"name": "r²SCAN", "program": "dft", "known_error": "In our tests on 21 metals, its reflectance near 633 nm missed the measured one by 4 percentage points in the median, but by 19 to 28 in copper, TiN and AuAl₂, and in an earlier test by 38 in VN."}, "notes": ["The spectrum is that of independent particles, without local fields or spin–orbit coupling. The free electrons' damping isn't calculated, but taken as 0.1 eV. The transitions between bands are smeared by 0.1 eV, and their lifetimes, which would smooth peaks and dips, are left out.", "A reflectance is a flat surface's at normal incidence, and the colour is that of its mirror reflection in daylight. They and ε are means over polarisations. The film is free-standing and has that mean ε, and the sunlight is AM1.5G. The sphere is far smaller than the wavelength, and a value for a range is a mean over photon energy. The dip is the lowest clear local minimum from 390 to 750 nm, and its place is only rough.", "The lowest plasmon is taken as the first energy at which ε₁ rises through zero with an ε₂ under 2, or under 5 if that zero is sharp."], "values": {"unscreened_plasma_energy_of_free_electrons_eV": 3.57, "lowest_plasmon_eV": null, "interband_onset_eV": null, "reflectance_percent": {"450 nm": 35, "550 nm": 41, "633 nm": 55, "650 nm": 59}, "permittivity_at_633_nm": {"ε1": -5.1, "ε2": 9.6}, "dip_in_reflectance": {"wavelength_nm": 450, "reflectance_percent": 35}, "interband_ε2": {"0.5 eV": 33, "0.75 eV": 39, "1 eV": 58, "1.25 eV": 25, "1.5 eV": 18, "2 eV": 8.9, "3 eV": 12, "5 eV": 6.1}, "plasmonic_quality_−ε1/ε2_at_633_nm": 0.53, "colour_CIELAB": {"L*": 72, "a*": 7, "b*": 7, "C*": 10}, "sunlight_absorbed_by_an_opaque_piece_percent": 44, "daylight_through_a_10_nm_film_percent": 43, "absorption_of_a_small_sphere_in_water_um2_per_um3": {"400 to 700 nm": 22, "700 to 1350 nm": 6.0}, "mean_interband_ε2_from_800_to_2500_nm": 35}, "structure": {"cell": {"a": 8.387}, "sites": [["Na", "8c", 0.25, 0.25, 0.25], ["Pd", "24e", 0.2664, 0, 0], ["P", "4a", 0, 0, 0]], "relaxed_in": "r²SCAN", "starting_structure": "a calculated one from the Alexandria database"}, "ground_state": {"method": "r²SCAN", "program": "dft", "energy_above_hull_meV_per_atom": 0, "magnetic_order": "none"}, "notes_on_the_results": {"notes": ["The mean ε₁ first rises through zero at 0.56 eV, but with an ε₂ of 41 that is too damped to count as a plasmon. The mean ε has no plasmon up to 24 eV.", "Up to 8 eV, the mean ε₂ of the transitions between bands has local peaks of 56 at 1.0 eV and 11 at 3.1 eV. It is already over 1 at 0.3 eV, the lowest energy that is looked at, so no onset is given.", "Between 0.5 and 5 eV, a small sphere of it in water absorbs with its most prominent peak at 2.65 eV, where its cross-section for each volume is 26 μm² per μm³ and ε is 1.0 + 8.8i. By 5 eV that cross-section has risen further, to 86. The sphere's plasmon needs ε₁ near −3.5 and a small ε₂."]}, "run_times": {"this_property": ["r²SCAN single point with independent-particle optics (9 atoms, 432 k-points, 141 bands, k·p interpolation between the k-points): 74 s on 4 vCPUs (Intel Xeon)."]}}